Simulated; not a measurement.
{"formula": "Sc2ZrInB", "space_group": "P4/mmm", "property": "optical response and colour of a metal", "method": {"name": "r²SCAN", "program": "dft", "known_error": "In our tests on 21 metals, its reflectance near 633 nm missed the measured one by 4 percentage points in the median, but by 19 to 28 in copper, TiN and AuAl₂, and in an earlier test by 38 in VN."}, "notes": ["The spectrum is that of independent particles, without local fields or spin–orbit coupling. The free electrons' damping isn't calculated, but taken as 0.1 eV. The transitions between bands are smeared by 0.1 eV, and their lifetimes, which would smooth peaks and dips, are left out.", "A reflectance is a flat surface's at normal incidence, and the colour is that of its mirror reflection in daylight. They and ε are means over polarisations. The film is free-standing and has that mean ε, and the sunlight is AM1.5G. The sphere is far smaller than the wavelength, and a value for a range is a mean over photon energy. The dip is the lowest clear local minimum from 390 to 750 nm, and its place is only rough.", "The lowest plasmon is taken as the first energy at which ε₁ rises through zero with an ε₂ under 2, or under 5 if that zero is sharp. The strongest peak of energy loss can lie far higher. Over 8 eV ε₁ often grazes zero, so the plasmon can be many eV wide, and another zero could have counted. Its energy hasn't been tested against measurement."], "values": {"unscreened_plasma_energy_of_free_electrons_eV": 1.67, "least_unscreened_plasma_energy_over_polarisations_eV": 1.33, "polarisation_of_plasmon_and_onset": "along c", "lowest_plasmon_eV": 14.45, "interband_onset_eV": null, "reflectance_percent": {"450 nm": 52, "550 nm": 47, "633 nm": 45, "650 nm": 45}, "permittivity_at_633_nm": {"ε1": 9.7, "ε2": 14}, "dip_in_reflectance": {"wavelength_nm": 620, "reflectance_percent": 44}, "interband_ε2": {"0.5 eV": 41, "0.75 eV": 28, "1 eV": 23, "1.25 eV": 19, "1.5 eV": 17, "2 eV": 15, "3 eV": 17, "5 eV": 10}, "colour_CIELAB": {"L*": 74, "a*": -2, "b*": -4, "C*": 5}, "sunlight_absorbed_by_an_opaque_piece_percent": 51, "daylight_through_a_10_nm_film_percent": 24, "width_of_hyperbolic_range_eV": 0.0, "absorption_of_a_small_sphere_in_water_um2_per_um3": {"400 to 700 nm": 12, "700 to 1350 nm": 5.3}, "mean_interband_ε2_from_800_to_2500_nm": 24}, "structure": {"cell": {"a": 4.641, "c": 4.695}, "sites": [["Sc", "2e", 0, 0.5, 0.5], ["Zr", "1a", 0, 0, 0], ["In", "1c", 0.5, 0.5, 0], ["B", "1b", 0, 0, 0.5]], "relaxed_in": "r²SCAN", "starting_structure": "a calculated one from the Alexandria database"}, "ground_state": {"method": "r²SCAN", "program": "dft", "energy_above_hull_meV_per_atom": 75, "magnetic_order": "none"}, "notes_on_the_results": {"notes": ["The free electrons' plasma energy is 1.67 eV (1.3 across c and 2.2 along c). The plasmon is given for light polarised along c, where the crystal conducts best. That polarisation's ε₁ first rises through zero at 0.28 eV, but with an ε₂ of 78 that is too damped to count as a plasmon. The lowest zero that is sharp, or has little loss, is the plasmon at 14.45 eV.", "Up to 8 eV, the mean ε₂ of the transitions between bands has local peaks of 22 at 2.4 eV and 10 at 4.9 eV. For light polarised along c, the ε₂ of the transitions between bands is already over 1 at 0.3 eV, the lowest energy that is looked at, so no onset is given. A clear window, in which it stays under 1 just above the plasmon, is looked for only where the plasmon lies under 5 eV.", "Between 0.5 and 5 eV, a small sphere of it in water absorbs with its most prominent peak at 4.24 eV, where its cross-section for each volume is 52 μm² per μm³ and ε is −3.3 + 8.0i for the polarisation that absorbs most. The sphere's plasmon needs ε₁ near −3.5 and a small ε₂.", "From 3.13 eV to 3.65 eV, ε₁ is negative for one polarisation and positive for another, and that is the widest of several such stretches. But to count as hyperbolic it has to be larger in size than ε₂ in both, and no such range is 0.05 eV wide. Within that stretch it comes nearest at 3.48 eV, where ε is −4.6 + 8.1i across c and 1.5 + 12i along c."]}, "run_times": {"this_property": ["r²SCAN single point with independent-particle optics (5 atoms, 588 k-points, 294-point k-mesh for the optics, 71 bands, k·p interpolation between the k-points): 29 s on 4 vCPUs (AMD EPYC)."]}}